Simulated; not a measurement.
{"formula": "BaSb2F12", "space_group": "P-1", "property": "vacancy", "of": {"defect": "F vacancy", "site": ["F", "2i", 0.2405, 0.4017, 0.547], "charge": 0}, "method": {"name": "r²SCAN+rVV10 supercell, relaxed in a fixed cell", "program": "dft", "known_error": "In 25 pure metals the vacancy's energy was 0.3 eV from the measured one on average and up to 1.1 eV off, and five vacancies other than O's in compounds with a gap were 0.2 to 1.1 eV too low; no alloy or metallic compound was checked, and of magnetic compounds only two oxides, whose O vacancies were 0.3 and 0.9 eV too high."}, "notes": ["It is in a supercell of 75 atoms that repeats every 10.5 Å.", "In the compound the chemical potential of F is at most its element's, and wherever it is lower, the vacancy costs less by as much.", "Only the neutral defect was calculated, though in a crystal with a gap a charged one may cost less.", "An element's sites are numbered in the order in which the structure lists them.", "The values leave out spin–orbit coupling.", "The remaining notes are on the crystal's structure and ground state.", "The gap of a halide in r²SCAN+rVV10 is typically 25 to 35% too narrow, by our tests."], "structure": {"cell": {"a": 4.916, "b": 4.924, "c": 8.864, "alpha": 101.96, "beta": 91.98, "gamma": 96.94}, "sites": [["Ba", "1a", 0, 0, 0], ["Sb", "2i", 0.4023, 0.3105, 0.7181], ["F", "2i", 0.1253, 0.4637, 0.8501], ["F", "2i", 0.1724, 0.9657, 0.7027], ["F", "2i", 0.2405, 0.4017, 0.547], ["F", "2i", 0.3116, 0.8524, 0.3812], ["F", "2i", 0.3781, 0.336, 0.2176], ["F", "2i", 0.4593, 0.7797, 0.092]], "relaxed_in": "r²SCAN+rVV10", "starting_structure": "a calculated one from the Materials Project"}, "values": {"formation_energy_with_its_atom_put_in_its_element_eV": 3.9, "the_same_with_no_atom_moved_eV": 4.11, "element_as": "F₂ molecules", "change_of_net_moment_muB": 1.0}, "ground_state": {"method": "r²SCAN+rVV10", "program": "dft", "energy_above_hull_meV_per_atom": 0, "magnetic_order": "none"}, "notes_on_the_results": {"notes": ["Of the sites that DFT relaxed, the cheapest is F3.", "Relaxing moves the nearest atom, Sb, by 0.05 Å inwards.", "The crystal's gap in r²SCAN+rVV10 is 5.88 eV, and the vacancy leaves 1.0 electrons in it, about 2.5 eV above the valence band, and 1.0 empty states in it, about 4.0 eV above the valence band. Further filled levels lie up to about 0.2 eV above the valence band.", "A learned potential (PET-OMat) gave DFT its first guesses, and found no other low minimum by pushing the atoms around this vacancy. Also relaxed: F4, 0.11 eV higher (its largest move is F's 0.16 Å and its highest filled level lies about 2.7 eV above the valence band); F2, 0.40 eV higher (its largest move is F's 0.29 Å and its highest filled level lies about 3.0 eV above the valence band); F5, 0.55 eV higher (its largest move is F's 0.18 Å and its highest filled level lies about 2.8 eV above the valence band); F1, 0.85 eV higher; F6 from the undistorted crystal, 0.87 eV higher.", "The remaining notes are on the crystal's structure and ground state.", "The crystal's relaxation began in space group P1 with 15 atoms in the primitive cell, and ended within 0.03 Å of the higher symmetry of space group P-1."]}, "run_times": {"this_property": ["The learned potential PET-OMat, relaxations of a supercell with a vacancy (74 atoms, 6 defect positions): 2.1 min on 16 vCPUs (AMD EPYC).", "r²SCAN+rVV10 relaxation in a fixed cell, 19 runs (8 k-points): from 28 s (75 atoms, 6 steps) to 86 s (74 atoms, 10 steps) on 16 vCPUs (AMD EPYC), summing to 17 min.", "r²SCAN+rVV10 single point, 27 runs: from 6 s (15 atoms, 90 k-points) to 87 s (74 atoms, 18 k-points, spin-polarised) on 16 vCPUs (AMD EPYC), summing to 17 min.", "r²SCAN+rVV10 single point (15 atoms, 40 k-points): 28 s on 4 vCPUs (Intel Xeon).", "Together these used 9.8 vCPU-hours.", "Its runs, timed or not, include those on the perfect crystal, but not any shared ones behind its element's energy."]}}